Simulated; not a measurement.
{"formula": "Cd4Se3S", "space_group": "Pmn2_1", "property": "lattice thermal conductivity", "of": {"temperature_K": 300}, "method": {"name": "the phonons' Boltzmann equation with three-phonon, four-phonon and isotope scattering, and wave-like tunnelling between branches, on forces from r²SCAN+rVV10", "program": "The DFT code, phono3py 4.13 and FourPhonon 1.3, with our own scripts for the force constants", "known_error": "In our test of r²SCAN near 300 K on 44 crystals that are bonded in three dimensions, it lay typically 13% above single crystals' measured values and 50% above polycrystals', and one in ten was off by a factor of 2."}, "notes": ["Se and S are ordered here on sites with like surroundings, over which a real sample may mix them at random. The conductivity is the ordered model's. Scattering by disorder is left out, so the disordered alloy's may be several times lower, above all where it mixes unlike masses.", "The conductivity is a mean over directions, for the perfect lattice as it is at 0 K, whether or not that survives to this temperature.", "The force constants were fitted to the forces in 86 randomly displaced supercells, with Born charges found by perturbation theory with r²SCAN.", "The strongest bonds set the cubic forces' share, which says little of a loosely held atom.", "The carriers' medians are weighted by the heat that each mode carries, and that of the free path needn't be the product of the other two. These medians follow whichever modes still carry the heat, so more scattering can raise them.", "Branches are counted from the lowest at each wavevector.", "The phonons' mesh has 441 wavevectors, and a listed mode's share of the heat is that of all its equivalent wavevectors together. The modes nearest Γ also stand for the longer waves that the mesh misses, so their shares, and those of the lowest frequencies, depend on the mesh. The four-phonon rates are sampled at random, so the lifetime and share of a mode that is scattered mostly that way can be far off.", "Tunnelling between branches is in the conductivity, and is left out of the shares of the heat and of the medians.", "The grains' walls are taken to scatter every phonon. The values by axis within one grain have the bulk crystal's tunnelling.", "An element's sites are numbered in the order in which the structure lists them.", "Wavevectors q are in the reciprocal axes of the conventional cell.", "The remaining notes are on the crystal's structure and ground state.", "The gap in r²SCAN+rVV10 is typically 20 to 30% too narrow, by our tests."], "values": {"conductivity_W_per_m_K": 4.5, "conductivity_by_axis_W_per_m_K": {"a": 4.4, "b": 4.3, "c": 4.8}, "isotopically_pure_conductivity_W_per_m_K": 4.6, "conductivity_in_100_nm_grains_W_per_m_K": 2.2, "conductivity_by_axis_within_one_100_nm_grain_W_per_m_K": {"a": 2.1, "b": 2.1, "c": 2.3}, "frequency_below_which_heat_is_carried_in_100_nm_grains_cm-1": {"50%": 34, "90%": 96}, "percent_of_heat_by_the_lowest_three_branches_in_100_nm_grains": 53, "lattice_thermal_diffusivity_mm2_per_s": 3.1, "isochoric_heat_capacity_MJ_per_m3_K": 1.44, "heat_carriers": {"median_free_path_nm": 130, "median_speed_km_per_s": 1.5, "median_lifetime_ps": 85, "percent_of_heat_capacity_that_carries_half_the_heat": 0.73}, "frequency_below_which_heat_is_carried_cm-1": {"50%": 25, "90%": 63}, "percent_of_heat_by_frequency_cm-1": {"0 to 20": 26, "20 to 30": 37, "30 to 40": 17, "40 to 50": 6, "50 to 60": 3, "60 to 70": 2, "70 to 80": 1, "80 to 90": 1, "90 to 100": 1, "over 100": 4}, "percent_of_heat_by_branch": {"1": 24, "2": 28, "3": 23, "4": 2, "5": 3, "6": 2, "7 to 48": 19}, "modes_that_carry_the_most_heat": [{"branch": 3, "at": "q = (1/7, 0, 0)", "equivalent_wavevectors": 2, "frequency_cm-1": 20, "speed_km_per_s": 3.6, "lifetime_ps": 210, "percent_of_heat": 4.6}, {"branch": 3, "at": "q = (0, 1/7, 0)", "equivalent_wavevectors": 2, "frequency_cm-1": 24, "speed_km_per_s": 3.6, "lifetime_ps": 160, "percent_of_heat": 4.3}, {"branch": 3, "at": "q = (1/7, 0, 1/9)", "equivalent_wavevectors": 4, "frequency_cm-1": 28, "speed_km_per_s": 3.5, "lifetime_ps": 93, "percent_of_heat": 3.3}, {"branch": 3, "at": "q = (0, 0, 1/9)", "equivalent_wavevectors": 2, "frequency_cm-1": 22, "speed_km_per_s": 4.1, "lifetime_ps": 120, "percent_of_heat": 3.2}, {"branch": 3, "at": "q = (1/7, 1/7, 0)", "equivalent_wavevectors": 4, "frequency_cm-1": 31, "speed_km_per_s": 3.3, "lifetime_ps": 84, "percent_of_heat": 3.0}, {"branch": 2, "at": "q = (0, 1/7, 1/9)", "equivalent_wavevectors": 4, "frequency_cm-1": 15, "speed_km_per_s": 2.1, "lifetime_ps": 160, "percent_of_heat": 2.4}, {"branch": 2, "at": "q = (1/7, 1/7, 1/9)", "equivalent_wavevectors": 8, "frequency_cm-1": 16, "speed_km_per_s": 1.8, "lifetime_ps": 120, "percent_of_heat": 2.1}, {"branch": 2, "at": "q = (1/7, 0, 1/9)", "equivalent_wavevectors": 4, "frequency_cm-1": 14, "speed_km_per_s": 2.1, "lifetime_ps": 160, "percent_of_heat": 2.1}], "heat_capacity_weighted_anharmonic_linewidth_percent_of_frequency": 2.5, "cubic_forces_at_classical_thermal_displacements_percent_of_harmonic": 24, "four_phonon_percent_of_heat_carrying_phonons_scattering": 41, "tunnelling_percent_of_conductivity": 3}, "structure": {"cell": {"a": 8.544, "b": 7.399, "c": 6.966}, "sites": [["Cd", "2a", 0, 0.1551, 0], ["Cd", "2a", 0, 0.83, 0.4846], ["Cd", "4b", 0.2437, 0.6707, 0.0009], ["Se", "2a", 0, 0.1633, 0.6203], ["Se", "4b", 0.2491, 0.3324, 0.1211], ["S", "2a", 0, 0.8316, 0.1202]], "relaxed_in": "r²SCAN+rVV10", "starting_structure": "a calculated one from the Alexandria database"}, "ground_state": {"method": "r²SCAN+rVV10", "program": "dft", "energy_above_hull_meV_per_atom": 2, "magnetic_order": "none"}, "notes_on_the_results": {"notes": ["The conductivity would be 112% higher without four-phonon scattering, and 1% lower in the relaxation-time approximation. The rise without four-phonon scattering is more than those collisions' share suggests, partly since it rests on modes with little other scattering, which are sampled coarsely.", "Our own correction for the longest sound waves, which phono3py's mesh samples poorly, gives 15% of the conductivity.", "Tunnelling isn't calculated again for the mean values without four-phonon scattering, with one isotope of each element and in grains, but is held at 0.14 W/(m K).", "By the fitted force constants, the lowest optical mode at Γ is 32 cm⁻¹, moving the atoms mostly along a, with 65% of its kinetic energy on Cd (31% on Cd2 and 30% on Cd1) and 34% on Se (33% on Se2); and the lowest mode of the waves that double the cell, at q = (0, 1/2, 0), is 26 cm⁻¹, moving the atoms mostly along a, with 65% of its kinetic energy on Cd (23% on Cd1 and 23% on Cd2) and 33% on Se (27% on Se2). Under 40 cm⁻¹ the fit can be off by tens of cm⁻¹, and can hide a weak instability.", "A separate calculation of its harmonic spectrum, by frozen waves, found no imaginary mode at its own wavevectors."]}, "run_times": {"this_property": ["Drawing of randomly displaced supercells: 2 s on 4 vCPUs (Intel Xeon).", "r²SCAN+rVV10 single point, 50 runs: from 13 s (48 atoms, 4 k-points) to 92 s (80 atoms, 6 k-points) on 16 vCPUs, summing to 26 min.", "r²SCAN+rVV10 single point, 4 runs: from 3 s (80 atoms, 4 k-points) to 4 s (80 atoms, 9 k-points) on one H100 GPU, summing to 15 s.", "r²SCAN+rVV10 single point, 36 runs: from 27 s (48 atoms, 4 k-points) to 6.0 min (64 atoms, 4 k-points) on 4 vCPUs, summing to 65 min.", "r²SCAN DFPT permittivity and Born charges with their ground state (16 atoms, 54 k-points, 250-point k-mesh for the density and further k-points of its own for the field's response): 12 s on one H100 GPU.", "phono3py and FourPhonon, phonon Boltzmann transport with three-phonon scattering and randomly sampled four-phonon processes, after a fit of force constants to given forces (16 atoms, 441 three-phonon q-points): 3.1 min on 16 vCPUs (Intel Xeon).", "Together these used 12 vCPU-hours and 27 s of an H100."]}}